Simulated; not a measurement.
{"formula": "CHKN2", "space_group": "P2_12_12_1", "property": "infrared spectrum", "method": {"name": "r²SCAN+rVV10, from the harmonic vibrations at Γ and the Born charges, with the response to a field in r²SCAN", "program": "dft", "known_error": "In our tests of r²SCAN on 200 measured infrared and Raman lines of 41 crystals, half of the frequencies were within 1.6% and nine in ten within 7%, soft ones worst, but no intensity was compared with a measurement."}, "notes": ["By symmetry, the optical modes are 30A, seen in Raman spectra alone; and 29B1 + 29B2 + 29B3, seen in both Raman and infrared spectra.", "Only a few kinds of bond are examined in naming a mode's motion, so it may also stretch others.", "The lines are at their harmonic, transverse frequencies. Stability away from Γ wasn't calculated. Intensities are areas, averaged over directions and for a mole of the formula as it's written. A relative one has the largest as 100, and is null where symmetry forbids the line. Brackets give the direction of the field that is absorbed. Only the main shares of the kinetic energy are given.", "Harmonic stretches of bonds to H lie several per cent above the real ones.", "The remaining notes are on the crystal's structure and ground state.", "The gap in r²SCAN+rVV10 is typically 20 to 30% too narrow, by our tests."], "caution": "Some of these results are doubtful; see the notes after them.", "structure": {"cell": {"a": 7.059, "b": 8.863, "c": 8.89}, "sites": [["K", "4a", 0.0087, 0.2463, 0.1452], ["K", "4a", 0.2384, 0.106, 0.5094], ["C", "4a", 0.0185, 0.2548, 0.8097], ["C", "4a", 0.2291, 0.4413, 0.4951], ["N", "4a", 0.114, 0.4335, 0.3972], ["N", "4a", 0.1152, 0.8499, 0.703], ["N", "4a", 0.1324, 0.1574, 0.8301], ["N", "4a", 0.1371, 0.5607, 0.0908], ["H", "4a", 0.0752, 0.9533, 0.7442], ["H", "4a", 0.1729, 0.5209, 0.1955]], "relaxed_in": "r²SCAN+rVV10", "starting_structure": "a measured one from the Crystallography Open Database"}, "values": {"infrared_active_lines": 87, "strongest_line_cm-1": 2162, "its_intensity_km_per_mol": 553, "total_intensity_km_per_mol": 3447, "highest_polar_longitudinal_frequency_cm-1": 3309, "lines": [{"frequency_cm-1": 24, "symmetry": "A", "relative_intensity": null, "raman_active": true, "kinetic_energy": "N 52%, K 38%"}, {"frequency_cm-1": 33, "symmetry": "A", "relative_intensity": null, "raman_active": true, "kinetic_energy": "N 49%, K 41%"}, {"frequency_cm-1": 64, "symmetry": "A", "relative_intensity": null, "raman_active": true, "kinetic_energy": "N 47%, K 33%, C 18%", "motion": "shifts CHN₂ groups"}, {"frequency_cm-1": 65, "symmetry": "A", "relative_intensity": null, "raman_active": true, "kinetic_energy": "N 48%, K 30%, C 21%", "motion": "shifts CHN₂ groups"}, {"frequency_cm-1": 73, "symmetry": "B2 (∥ b)", "relative_intensity": 0, "raman_active": true, "kinetic_energy": "N 42%, K 39%, C 17%", "motion": "shifts CHN₂ groups"}, {"frequency_cm-1": 75, "symmetry": "B1 (∥ c)", "relative_intensity": 0, "raman_active": true, "kinetic_energy": "N 48%, K 33%, C 18%", "motion": "shifts CHN₂ groups"}, {"frequency_cm-1": 78, "symmetry": "B3 (∥ a)", "relative_intensity": 0, "raman_active": true, "kinetic_energy": "N 69%, K 26%", "motion": "turns CHN₂ groups"}, {"frequency_cm-1": 78, "symmetry": "B2 (∥ b)", "relative_intensity": 1, "raman_active": true, "kinetic_energy": "K 47%, N 37%"}, {"frequency_cm-1": 78, "symmetry": "B1 (∥ c)", "relative_intensity": 1, "raman_active": true, "kinetic_energy": "K 54%, N 31%"}, {"frequency_cm-1": 84, "symmetry": "B1 (∥ c)", "relative_intensity": 0, "raman_active": true, "kinetic_energy": "K 64%, N 24%"}, {"frequency_cm-1": 85, "symmetry": "B2 (∥ b)", "relative_intensity": 0, "raman_active": true, "kinetic_energy": "K 53%, N 32%"}, {"frequency_cm-1": 86, "symmetry": "A", "relative_intensity": null, "raman_active": true, "kinetic_energy": "K 46%, N 38%"}, {"frequency_cm-1": 86, "symmetry": "B3 (∥ a)", "relative_intensity": 0, "raman_active": true, "kinetic_energy": "N 49%, K 34%"}, {"frequency_cm-1": 87, "symmetry": "A", "relative_intensity": null, "raman_active": true, "kinetic_energy": "N 42%, K 41%"}, {"frequency_cm-1": 89, "symmetry": "B2 (∥ b)", "relative_intensity": 0, "raman_active": true, "kinetic_energy": "K 48%, N 35%, C 15%"}, {"frequency_cm-1": 91, "symmetry": "B1 (∥ c)", "relative_intensity": 1, "raman_active": true, "kinetic_energy": "N 42%, K 40%, C 16%", "motion": "shifts CHN₂ groups"}, {"frequency_cm-1": 99, "symmetry": "A", "relative_intensity": null, "raman_active": true, "kinetic_energy": "K 78%, N 16%"}, {"frequency_cm-1": 101, "symmetry": "B3 (∥ a)", "relative_intensity": 0, "raman_active": true, "kinetic_energy": "K 79%, N 15%"}, {"frequency_cm-1": 105, "symmetry": "B3 (∥ a)", "relative_intensity": 0, "raman_active": true, "kinetic_energy": "K 83%"}, {"frequency_cm-1": 115, "symmetry": "B1 (∥ c)", "relative_intensity": 0, "raman_active": true, "kinetic_energy": "K 76%, N 21%"}, {"frequency_cm-1": 118, "symmetry": "B2 (∥ b)", "relative_intensity": 2, "raman_active": true, "kinetic_energy": "K 81%, N 16%"}, {"frequency_cm-1": 120, "symmetry": "B3 (∥ a)", "relative_intensity": 0, "raman_active": true, "kinetic_energy": "K 80%, N 18%"}, {"frequency_cm-1": 123, "symmetry": "A", "relative_intensity": null, "raman_active": true, "kinetic_energy": "K 85%"}, {"frequency_cm-1": 126, "symmetry": "B3 (∥ a)", "relative_intensity": 0, "raman_active": true, "kinetic_energy": "K 93%"}, {"frequency_cm-1": 130, "symmetry": "A", "relative_intensity": null, "raman_active": true, "kinetic_energy": "N 65%, K 20%", "motion": "shifts CHN₂ groups"}, {"frequency_cm-1": 134, "symmetry": "B2 (∥ b)", "relative_intensity": 0, "raman_active": true, "kinetic_energy": "N 58%, K 39%"}, {"frequency_cm-1": 138, "symmetry": "B1 (∥ c)", "relative_intensity": 0, "raman_active": true, "kinetic_energy": "N 86%", "motion": "turns CHN₂ groups"}, {"frequency_cm-1": 142, "symmetry": "B1 (∥ c)", "relative_intensity": 0, "raman_active": true, "kinetic_energy": "K 65%, N 31%"}, {"frequency_cm-1": 144, "symmetry": "B2 (∥ b)", "relative_intensity": 0, "raman_active": true, "kinetic_energy": "N 49%, K 48%"}, {"frequency_cm-1": 148, "symmetry": "B1 (∥ c)", "relative_intensity": 1, "raman_active": true, "kinetic_energy": "N 57%, K 34%"}, {"frequency_cm-1": 149, "symmetry": "B3 (∥ a)", "relative_intensity": 0, "raman_active": true, "kinetic_energy": "N 67%, K 25%"}, {"frequency_cm-1": 152, "symmetry": "B2 (∥ b)", "relative_intensity": 1, "raman_active": true, "kinetic_energy": "N 54%, K 34%"}, {"frequency_cm-1": 153, "symmetry": "B2 (∥ b)", "relative_intensity": 0, "raman_active": true, "kinetic_energy": "N 73%"}, {"frequency_cm-1": 154, "symmetry": "B3 (∥ a)", "relative_intensity": 0, "raman_active": true, "kinetic_energy": "N 66%, C 20%", "motion": "shifts CHN₂ groups"}, {"frequency_cm-1": 155, "symmetry": "A", "relative_intensity": null, "raman_active": true, "kinetic_energy": "N 58%, K 40%", "motion": "turns CHN₂ groups"}, {"frequency_cm-1": 156, "symmetry": "B1 (∥ c)", "relative_intensity": 0, "raman_active": true, "kinetic_energy": "N 58%, K 30%"}, {"frequency_cm-1": 157, "symmetry": "A", "relative_intensity": null, "raman_active": true, "kinetic_energy": "N 60%, K 34%"}, {"frequency_cm-1": 158, "symmetry": "B1 (∥ c)", "relative_intensity": 9, "raman_active": true, "kinetic_energy": "N 46%, K 39%", "motion": "shifts CHN₂ groups"}, {"frequency_cm-1": 160, "symmetry": "B2 (∥ b)", "relative_intensity": 7, "raman_active": true, "kinetic_energy": "N 53%, K 35%"}, {"frequency_cm-1": 160, "symmetry": "B3 (∥ a)", "relative_intensity": 0, "raman_active": true, "kinetic_energy": "N 72%, C 21%", "motion": "shifts CHN₂ groups"}, {"frequency_cm-1": 172, "symmetry": "A", "relative_intensity": null, "raman_active": true, "kinetic_energy": "N 55%, K 26%, C 18%", "motion": "shifts CHN₂ groups"}, {"frequency_cm-1": 178, "symmetry": "B1 (∥ c)", "relative_intensity": 0, "raman_active": true, "kinetic_energy": "K 48%, N 38%"}, {"frequency_cm-1": 179, "symmetry": "B2 (∥ b)", "relative_intensity": 0, "raman_active": true, "kinetic_energy": "K 49%, N 38%"}, {"frequency_cm-1": 179, "symmetry": "A", "relative_intensity": null, "raman_active": true, "kinetic_energy": "K 47%, N 36%, C 17%"}, {"frequency_cm-1": 180, "symmetry": "A", "relative_intensity": null, "raman_active": true, "kinetic_energy": "N 45%, K 37%, C 17%", "motion": "shifts CHN₂ groups"}, {"frequency_cm-1": 180, "symmetry": "B2 (∥ b)", "relative_intensity": 0, "raman_active": true, "kinetic_energy": "K 49%, N 38%"}, {"frequency_cm-1": 181, "symmetry": "B3 (∥ a)", "relative_intensity": 3, "raman_active": true, "kinetic_energy": "N 46%, K 39%"}, {"frequency_cm-1": 182, "symmetry": "B3 (∥ a)", "relative_intensity": 12, "raman_active": true, "kinetic_energy": "K 47%, N 38%"}, {"frequency_cm-1": 183, "symmetry": "B1 (∥ c)", "relative_intensity": 0, "raman_active": true, "kinetic_energy": "K 49%, N 36%"}, {"frequency_cm-1": 194, "symmetry": "B3 (∥ a)", "relative_intensity": 0, "raman_active": true, "kinetic_energy": "N 82%", "motion": "turns CHN₂ groups"}, {"frequency_cm-1": 199, "symmetry": "B3 (∥ a)", "relative_intensity": 0, "raman_active": true, "kinetic_energy": "N 83%", "motion": "turns CHN₂ groups"}, {"frequency_cm-1": 200, "symmetry": "B1 (∥ c)", "relative_intensity": 0, "raman_active": true, "kinetic_energy": "N 84%", "motion": "turns CHN₂ groups"}, {"frequency_cm-1": 203, "symmetry": "B2 (∥ b)", "relative_intensity": 0, "raman_active": true, "kinetic_energy": "N 82%", "motion": "turns CHN₂ groups"}, {"frequency_cm-1": 218, "symmetry": "B3 (∥ a)", "relative_intensity": 0, "raman_active": true, "kinetic_energy": "N 70%, C 23%", "motion": "shifts CHN₂ groups"}, {"frequency_cm-1": 223, "symmetry": "A", "relative_intensity": null, "raman_active": true, "kinetic_energy": "N 88%", "motion": "turns CHN₂ groups"}, {"frequency_cm-1": 224, "symmetry": "B3 (∥ a)", "relative_intensity": 0, "raman_active": true, "kinetic_energy": "N 64%, C 26%", "motion": "shifts CHN₂ groups"}, {"frequency_cm-1": 225, "symmetry": "B2 (∥ b)", "relative_intensity": 0, "raman_active": true, "kinetic_energy": "N 71%, C 21%", "motion": "shifts CHN₂ groups"}, {"frequency_cm-1": 227, "symmetry": "B1 (∥ c)", "relative_intensity": 0, "raman_active": true, "kinetic_energy": "N 74%, C 19%", "motion": "shifts CHN₂ groups"}, {"frequency_cm-1": 231, "symmetry": "B1 (∥ c)", "relative_intensity": 2, "raman_active": true, "kinetic_energy": "N 87%", "motion": "turns CHN₂ groups"}, {"frequency_cm-1": 234, "symmetry": "B2 (∥ b)", "relative_intensity": 2, "raman_active": true, "kinetic_energy": "N 87%", "motion": "turns CHN₂ groups"}, {"frequency_cm-1": 247, "symmetry": "A", "relative_intensity": null, "raman_active": true, "kinetic_energy": "N 92%", "motion": "turns CHN₂ groups"}, {"frequency_cm-1": 584, "symmetry": "B1 (∥ c)", "relative_intensity": 4, "raman_active": true, "kinetic_energy": "C 52%, H 26%, N 22%", "motion": "bends CHN₂ groups"}, {"frequency_cm-1": 585, "symmetry": "A", "relative_intensity": null, "raman_active": true, "kinetic_energy": "C 54%, H 24%, N 22%", "motion": "bends CHN₂ groups"}, {"frequency_cm-1": 588, "symmetry": "A", "relative_intensity": null, "raman_active": true, "kinetic_energy": "C 51%, H 27%, N 22%", "motion": "bends CHN₂ groups"}, {"frequency_cm-1": 589, "symmetry": "B3 (∥ a)", "relative_intensity": 0, "raman_active": true, "kinetic_energy": "C 57%, N 27%, H 16%", "motion": "bends CHN₂ groups"}, {"frequency_cm-1": 590, "symmetry": "B2 (∥ b)", "relative_intensity": 2, "raman_active": true, "kinetic_energy": "C 55%, H 23%, N 22%", "motion": "bends CHN₂ groups"}, {"frequency_cm-1": 593, "symmetry": "B2 (∥ b)", "relative_intensity": 3, "raman_active": true, "kinetic_energy": "C 57%, N 25%, H 18%", "motion": "bends CHN₂ groups"}, {"frequency_cm-1": 594, "symmetry": "B1 (∥ c)", "relative_intensity": 6, "raman_active": true, "kinetic_energy": "C 59%, N 25%, H 16%", "motion": "bends CHN₂ groups"}, {"frequency_cm-1": 596, "symmetry": "B3 (∥ a)", "relative_intensity": 0, "raman_active": true, "kinetic_energy": "C 58%, N 27%", "motion": "bends CHN₂ groups"}, {"frequency_cm-1": 597, "symmetry": "A", "relative_intensity": null, "raman_active": true, "kinetic_energy": "C 59%, N 27%", "motion": "bends CHN₂ groups"}, {"frequency_cm-1": 597, "symmetry": "B1 (∥ c)", "relative_intensity": 0, "raman_active": true, "kinetic_energy": "C 59%, N 27%", "motion": "bends CHN₂ groups"}, {"frequency_cm-1": 597, "symmetry": "B2 (∥ b)", "relative_intensity": 5, "raman_active": true, "kinetic_energy": "C 60%, N 28%", "motion": "bends CHN₂ groups"}, {"frequency_cm-1": 604, "symmetry": "A", "relative_intensity": null, "raman_active": true, "kinetic_energy": "C 59%, N 27%", "motion": "bends CHN₂ groups"}, {"frequency_cm-1": 608, "symmetry": "B2 (∥ b)", "relative_intensity": 1, "raman_active": true, "kinetic_energy": "C 60%, N 27%", "motion": "bends CHN₂ groups"}, {"frequency_cm-1": 612, "symmetry": "B1 (∥ c)", "relative_intensity": 0, "raman_active": true, "kinetic_energy": "C 60%, N 28%", "motion": "bends CHN₂ groups"}, {"frequency_cm-1": 612, "symmetry": "B3 (∥ a)", "relative_intensity": 0, "raman_active": true, "kinetic_energy": "C 61%, N 29%", "motion": "bends CHN₂ groups"}, {"frequency_cm-1": 613, "symmetry": "B3 (∥ a)", "relative_intensity": 0, "raman_active": true, "kinetic_energy": "C 60%, N 29%", "motion": "bends CHN₂ groups"}, {"frequency_cm-1": 722, "symmetry": "A", "relative_intensity": null, "raman_active": true, "kinetic_energy": "H 72%, C 22%"}, {"frequency_cm-1": 723, "symmetry": "B1 (∥ c)", "relative_intensity": 5, "raman_active": true, "kinetic_energy": "H 78%, C 17%", "motion": "turns CHN₂ groups"}, {"frequency_cm-1": 724, "symmetry": "B2 (∥ b)", "relative_intensity": 5, "raman_active": true, "kinetic_energy": "H 80%, C 16%", "motion": "turns CHN₂ groups"}, {"frequency_cm-1": 730, "symmetry": "A", "relative_intensity": null, "raman_active": true, "kinetic_energy": "H 75%, C 19%", "motion": "turns CHN₂ groups"}, {"frequency_cm-1": 732, "symmetry": "B1 (∥ c)", "relative_intensity": 0, "raman_active": true, "kinetic_energy": "H 77%, C 18%", "motion": "turns CHN₂ groups"}, {"frequency_cm-1": 733, "symmetry": "B3 (∥ a)", "relative_intensity": 0, "raman_active": true, "kinetic_energy": "H 84%", "motion": "turns CHN₂ groups"}, {"frequency_cm-1": 737, "symmetry": "B2 (∥ b)", "relative_intensity": 0, "raman_active": true, "kinetic_energy": "H 78%, C 17%", "motion": "turns CHN₂ groups"}, {"frequency_cm-1": 738, "symmetry": "B3 (∥ a)", "relative_intensity": 1, "raman_active": true, "kinetic_energy": "H 86%", "motion": "turns CHN₂ groups"}, {"frequency_cm-1": 1076, "symmetry": "A", "relative_intensity": null, "raman_active": true, "kinetic_energy": "H 77%", "motion": "bends CHN₂ groups"}, {"frequency_cm-1": 1077, "symmetry": "B2 (∥ b)", "relative_intensity": 35, "raman_active": true, "kinetic_energy": "H 77%", "motion": "bends CHN₂ groups"}, {"frequency_cm-1": 1096, "symmetry": "B1 (∥ c)", "relative_intensity": 31, "raman_active": true, "kinetic_energy": "H 79%", "motion": "bends CHN₂ groups"}, {"frequency_cm-1": 1103, "symmetry": "A", "relative_intensity": null, "raman_active": true, "kinetic_energy": "H 79%", "motion": "bends CHN₂ groups"}, {"frequency_cm-1": 1111, "symmetry": "B3 (∥ a)", "relative_intensity": 20, "raman_active": true, "kinetic_energy": "H 80%", "motion": "bends CHN₂ groups"}, {"frequency_cm-1": 1120, "symmetry": "B1 (∥ c)", "relative_intensity": 2, "raman_active": true, "kinetic_energy": "H 80%", "motion": "bends CHN₂ groups"}, {"frequency_cm-1": 1133, "symmetry": "B3 (∥ a)", "relative_intensity": 2, "raman_active": true, "kinetic_energy": "H 80%", "motion": "bends CHN₂ groups"}, {"frequency_cm-1": 1133, "symmetry": "B2 (∥ b)", "relative_intensity": 3, "raman_active": true, "kinetic_energy": "H 81%", "motion": "bends CHN₂ groups"}, {"frequency_cm-1": 1230, "symmetry": "B3 (∥ a)", "relative_intensity": 0, "raman_active": true, "kinetic_energy": "N 94%", "motion": "stretches C–N"}, {"frequency_cm-1": 1231, "symmetry": "B3 (∥ a)", "relative_intensity": 4, "raman_active": true, "kinetic_energy": "N 95%", "motion": "stretches C–N"}, {"frequency_cm-1": 1232, "symmetry": "B2 (∥ b)", "relative_intensity": 0, "raman_active": true, "kinetic_energy": "N 95%", "motion": "stretches C–N"}, {"frequency_cm-1": 1233, "symmetry": "B1 (∥ c)", "relative_intensity": 0, "raman_active": true, "kinetic_energy": "N 95%", "motion": "stretches C–N"}, {"frequency_cm-1": 1242, "symmetry": "A", "relative_intensity": null, "raman_active": true, "kinetic_energy": "N 93%", "motion": "stretches C–N"}, {"frequency_cm-1": 1242, "symmetry": "A", "relative_intensity": null, "raman_active": true, "kinetic_energy": "N 94%", "motion": "stretches C–N"}, {"frequency_cm-1": 1243, "symmetry": "B2 (∥ b)", "relative_intensity": 0, "raman_active": true, "kinetic_energy": "N 94%", "motion": "stretches C–N"}, {"frequency_cm-1": 1243, "symmetry": "B1 (∥ c)", "relative_intensity": 0, "raman_active": true, "kinetic_energy": "N 93%", "motion": "stretches C–N"}, {"frequency_cm-1": 2123, "symmetry": "A", "relative_intensity": null, "raman_active": true, "kinetic_energy": "C 68%, N 31%", "motion": "stretches C–N"}, {"frequency_cm-1": 2126, "symmetry": "A", "relative_intensity": null, "raman_active": true, "kinetic_energy": "C 68%, N 31%", "motion": "stretches C–N"}, {"frequency_cm-1": 2134, "symmetry": "B2 (∥ b)", "relative_intensity": 74, "raman_active": true, "kinetic_energy": "C 68%, N 31%", "motion": "stretches C–N"}, {"frequency_cm-1": 2138, "symmetry": "B1 (∥ c)", "relative_intensity": 77, "raman_active": true, "kinetic_energy": "C 68%, N 31%", "motion": "stretches C–N"}, {"frequency_cm-1": 2148, "symmetry": "B3 (∥ a)", "relative_intensity": 2, "raman_active": true, "kinetic_energy": "C 68%, N 31%", "motion": "stretches C–N"}, {"frequency_cm-1": 2162, "symmetry": "B3 (∥ a)", "relative_intensity": 100, "raman_active": true, "kinetic_energy": "C 68%, N 31%", "motion": "stretches C–N"}, {"frequency_cm-1": 2176, "symmetry": "B1 (∥ c)", "relative_intensity": 1, "raman_active": true, "kinetic_energy": "C 68%, N 31%", "motion": "stretches C–N"}, {"frequency_cm-1": 2181, "symmetry": "B2 (∥ b)", "relative_intensity": 0, "raman_active": true, "kinetic_energy": "C 68%, N 31%", "motion": "stretches C–N"}, {"frequency_cm-1": 3265, "symmetry": "A", "relative_intensity": null, "raman_active": true, "kinetic_energy": "H 93%", "motion": "stretches N–H"}, {"frequency_cm-1": 3265, "symmetry": "B1 (∥ c)", "relative_intensity": 90, "raman_active": true, "kinetic_energy": "H 93%", "motion": "stretches N–H"}, {"frequency_cm-1": 3274, "symmetry": "A", "relative_intensity": null, "raman_active": true, "kinetic_energy": "H 93%", "motion": "stretches N–H"}, {"frequency_cm-1": 3274, "symmetry": "B2 (∥ b)", "relative_intensity": 86, "raman_active": true, "kinetic_energy": "H 93%", "motion": "stretches N–H"}, {"frequency_cm-1": 3296, "symmetry": "B2 (∥ b)", "relative_intensity": 4, "raman_active": true, "kinetic_energy": "H 93%", "motion": "stretches N–H"}, {"frequency_cm-1": 3301, "symmetry": "B3 (∥ a)", "relative_intensity": 0, "raman_active": true, "kinetic_energy": "H 93%", "motion": "stretches N–H"}, {"frequency_cm-1": 3304, "symmetry": "B1 (∥ c)", "relative_intensity": 6, "raman_active": true, "kinetic_energy": "H 93%", "motion": "stretches N–H"}, {"frequency_cm-1": 3309, "symmetry": "B3 (∥ a)", "relative_intensity": 0, "raman_active": true, "kinetic_energy": "H 93%", "motion": "stretches N–H"}]}, "ground_state": {"method": "r²SCAN+rVV10", "program": "dft", "energy_above_hull_meV_per_atom": 21, "magnetic_order": "none"}, "notes_on_the_results": {"notes": ["The second strongest line, at 3265 cm⁻¹, is 90% as strong as the strongest, so a small error could make them change places.", "The Born charges, as means over directions and each element's atoms, are 1.20 for K, 1.02 for C, −1.39 for N and 0.55 for H. A line's dipole needn't follow from the mean Born charges, since their principal values run from −0.15 to 3.25 for C, from −2.80 to −0.67 for N and from 0.22 to 1.12 for H.", "The lowest vibration at Γ, at 24 cm⁻¹, is too near zero to tell whether the crystal would distort."]}, "run_times": {"this_property": ["r²SCAN+rVV10 finite-difference Γ-point phonons with their ground state (40 atoms, 16 k-points): 8.8 min on 16 vCPUs (Intel Xeon).", "r²SCAN DFPT permittivity and Born charges with their ground state (40 atoms, 16 k-points, further k-points of its own for the field's response): 19 s on 16 vCPUs (AMD EPYC).", "Together these used 2.4 vCPU-hours."]}}